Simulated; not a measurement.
{"formula": "Sr2PtRuO6", "space_group": "C2/m", "property": "Bader charges", "method": {"name": "r²SCAN, with Bader's analysis of the density", "program": "our DFT code", "known_error": "In our tests on over 100 crystals, our DFT code's and VASP's mean charges of an element differed by 0.01 e in the median, and by about 0.3 e at most, in perchlorates, where our DFT code's match a calculation with all the electrons."}, "notes": ["A Bader charge is not an oxidation state: in a salt it's usually smaller, and in an alloy it also counts how the atoms share the space.", "Our own script averages the atoms' charges, and gives any maximum of the density on a bond between two like atoms of a non-metal or metalloid to those atoms.", "Electrons between the atoms, as in an electride, count as an atom's unless the density has a maximum there.", "The values leave out spin–orbit coupling.", "The remaining notes are on the crystal's structure and ground state.", "Without a U, r²SCAN can turn an insulating oxide or halide with moments into a metal.", "The magnetic orders were compared without spin–orbit coupling, which is strong on Ru, and can change which is lowest.", "r²SCAN can give a metal moments that are too large, or that the real one lacks, and can choose the wrong order."], "values": {"mean_charges_e": {"Sr": 1.63, "Pt": 1.51, "Ru": 1.89, "O": -1.11}, "mean_basin_volumes_Å3": {"Sr": 15.3, "Pt": 12.7, "Ru": 10.4, "O": 11.7}}, "structure": {"cell": {"a": 9.693, "b": 5.537, "c": 5.686, "beta": 125.62}, "sites": [["Sr", "4i", 0.2511, 0, 0.7448], ["Pt", "2a", 0, 0, 0], ["Ru", "2d", 0, 0.5, 0.5], ["O", "4i", 0.2536, 0, 0.1728], ["O", "8j", 0.0467, 0.2505, 0.3035]], "relaxed_in": "r²SCAN", "starting_structure": "a calculated one from the Alexandria database"}, "ground_state": {"method": "r²SCAN", "program": "our DFT code", "energy_above_hull_meV_per_atom": 76, "magnetic_order": "antiferromagnetic"}, "run_times": {"this_property": ["Our DFT code, r²SCAN single point with Bader charges (20 atoms, 400 k-points, spin-polarised): 93 s on 16 vCPUs (Intel Xeon)."]}}